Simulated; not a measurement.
{"formula": "CoMnV4O12", "space_group": "P1", "property": "refractive index and optical absorption", "method": {"name": "r²SCAN+U by independent particles, moved to HSE06's gap, without excitons, local fields, phonons or spin–orbit coupling", "program": "dft", "known_error": "We have no test on magnets, and in our tests on 54 other crystals with direct gaps over 1.2 eV, it missed the refractive index measured below the gap by 3% on average."}, "notes": ["In a magnet one shift for all transitions is crude, and those within an ion's own shell, which colour many such crystals, are missing.", "The onsets share the error of HSE06's gap. In our tests on 44 magnetic insulators of 3d metals, HSE06 missed the measured gap, mostly an edge of absorption, by 0.7 eV on average, and was usually too wide.", "Coordinates of k are in the reciprocal axes of the conventional cell.", "The remaining notes are on the crystal's structure and ground state.", "In our tests on oxides, the gap in r²SCAN with a U missed measured ones by 0.5 eV on average, and was about as often too wide as too narrow.", "r²SCAN+U can choose the wrong magnetic order, or give one to a crystal that really has none.", "With a U, an order of the d orbitals can distort a crystal far more than it really does."], "values": {"refractive_index_at_long_wavelengths": 2.16, "electronic_permittivity": 4.66, "refractive_index_at_589_nm": 2.29, "refractive_index_at_589_nm_by_polarisation": {"at 4° from a": 2.15, "at 47° from b": 2.35, "at 46° from c": 2.38}, "birefringence_at_long_wavelengths": 0.164, "birefringence_at_589_nm": 0.232, "abbe_number": 8.7, "onset_of_direct_absorption_at_1_per_μm_eV": 2.8, "onset_above_band_gap_eV": 0.04, "onset_of_direct_absorption_at_10_per_μm_eV": 3.04, "direct_absorption_at_589_nm_per_μm": 0, "efficiency_of_an_ideal_solar_cell_0.5_μm_thick_by_direct_absorption_percent": 6.8}, "structure": {"cell": {"a": 5.811, "b": 6.754, "c": 6.766, "alpha": 83.77, "beta": 74.69, "gamma": 74.46}, "sites": [["Co", "1a", 0, 0, 0], ["Mn", "1a", 0.4983, 0.1739, 0.826], ["V", "1a", 0.0076, 0.8804, 0.5231], ["V", "1a", 0.4955, 0.2932, 0.299], ["V", "1a", 0.504, 0.7016, 0.7037], ["V", "1a", 0.99, 0.4761, 0.1225], ["O", "1a", 0.0271, 0.9981, 0.2952], ["O", "1a", 0.1014, 0.286, 0.954], ["O", "1a", 0.2002, 0.4391, 0.2785], ["O", "1a", 0.3021, 0.731, 0.5419], ["O", "1a", 0.381, 0.892, 0.8718], ["O", "1a", 0.474, 0.1716, 0.5248], ["O", "1a", 0.5255, 0.475, 0.8242], ["O", "1a", 0.6161, 0.1259, 0.1079], ["O", "1a", 0.6972, 0.4545, 0.271], ["O", "1a", 0.7994, 0.7225, 0.5608], ["O", "1a", 0.8984, 0.0475, 0.7138], ["O", "1a", 0.9659, 0.7053, 0.0066]], "relaxed_in": "r²SCAN+U (U = 2.3 eV on Co, 1.7 eV on Mn and 1 eV on V)", "starting_structure": "a calculated one from the Materials Project"}, "ground_state": {"method": "r²SCAN+U", "program": "dft", "energy_above_hull_meV_per_atom": 0, "magnetic_order": "ferromagnetic"}, "notes_on_the_results": {"notes": ["Every transition is moved up by 0.91 eV, which makes the least direct gap 2.80 eV, as in HSE06. The band gap in HSE06 is 2.77 eV, and without phonons nothing is absorbed between the two.", "The transition across r²SCAN+U's least direct gap, at a point near k = (0.35, 0.32, 0.33), is weak: its Kane energy 2|p|²/m is 0.09 eV, as a mean over polarisations. The first transition at that point whose mean Kane energy is 1 eV or more lies 2.22 eV higher.", "Some polarisation reaches 1 per μm at 2.80 eV, and at 2.89 eV all of them do, a spread of 0.09 eV. The first polarisation lies at 51° from b and the last at 4° from a, 82° apart.", "Up to 10 eV, the mean ε₂, smoothed, has peaks of 2.4 at 3.2 eV, 5.9 at 4.9 eV and 4.9 at 8.5 eV.", "Sunlight (AM1.5G) offers 3.4 mA/cm² above the band gap of 2.77 eV, of which a film 500 nm thick on a mirror, with no reflection at its front, absorbs 3.0. With only the radiative loss of a perfect absorber with that gap, a film's efficiency would be 6.8%.", "The remaining notes are on the crystal's structure and ground state.", "The crystal's structure is within 0.1 Å of space group C2.", "The crystal's relaxation began in space group C2 with 18 atoms in the primitive cell, and didn't keep that symmetry."]}, "run_times": {"this_property": ["HSE06 single point with band energies (18 atoms, 36 k-points, bands at 11 k-points, spin-polarised): 2.7 min on 16 vCPUs (AMD EPYC).", "r²SCAN+U single point with independent-particle optics, 2 runs (18 atoms, 192 k-points, spin-polarised): 3.9 min (1 k-point for the optics, 56 empty bands) and 22 min (84 empty bands) on 16 vCPUs (AMD EPYC).", "Together these used 7.7 vCPU-hours."]}}